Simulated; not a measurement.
{"formula": "NaLiFe2Si4O12", "space_group": "C2", "property": "Bader charges", "method": {"name": "r²SCAN+U (U = 2.5 eV on Fe), with Bader's analysis of the density", "program": "our DFT code", "known_error": "In our tests on over 100 crystals, our DFT code's and VASP's mean charges of an element differed by 0.01 e in the median, and by about 0.3 e at most, in perchlorates, where our DFT code's match a calculation with all the electrons."}, "notes": ["Sites are numbered by element in the order of the structure's list, and are given only where an element's atoms differ by 0.05 e or more.", "A Bader charge is not an oxidation state: in a salt it's usually smaller, and in an alloy it also counts how the atoms share the space.", "Our own script averages the atoms' charges, and gives any maximum of the density on a bond between two like atoms of a non-metal or metalloid to those atoms.", "The remaining notes are on the crystal's structure and ground state.", "In our tests on oxides, the gap in r²SCAN with a U missed measured ones by 0.5 eV on average, and was about as often too wide as too narrow.", "r²SCAN+U can choose the wrong magnetic order, or give one to a crystal that really has none."], "values": {"mean_charges_e": {"Na": 0.89, "Li": 0.92, "Fe": 2.0, "Si": 3.33, "O": -1.6}, "charges_of_unlike_sites_e": {"O1": -1.55, "O2": -1.54, "O3": -1.55, "O4": -1.54, "O5": -1.7, "O6": -1.7}, "mean_basin_volumes_Å3": {"Na": 7.7, "Li": 3.6, "Fe": 7.6, "Si": 2.7, "O": 14.6}}, "structure": {"cell": {"a": 9.671, "b": 8.758, "c": 5.304, "beta": 108.78}, "sites": [["Na", "2a", 0, -0.0004, 0], ["Li", "2b", 0, 0.4528, 0.5], ["Fe", "2a", 0, 0.6033, 0], ["Fe", "2b", 0, 0.8068, 0.5], ["Si", "4c", 0.2051, 0.2935, 0.9982], ["Si", "4c", 0.2067, 0.1147, 0.5013], ["O", "4c", 0.1147, 0.62, 0.3946], ["O", "4c", 0.1167, 0.7851, 0.8936], ["O", "4c", 0.1335, 0.4595, 0.9232], ["O", "4c", 0.14, 0.9462, 0.4406], ["O", "4c", 0.1461, 0.195, 0.722], ["O", "4c", 0.1462, 0.2101, 0.2208]], "relaxed_in": "r²SCAN+U (U = 2.5 eV on Fe)", "starting_structure": "a calculated one from the Materials Project"}, "ground_state": {"method": "r²SCAN+U", "program": "our DFT code", "energy_above_hull_meV_per_atom": 4, "magnetic_order": "antiferromagnetic"}, "run_times": {"this_property": ["Our DFT code, r²SCAN+U single point with Bader charges (40 atoms, 112 k-points, spin-polarised): 49 s on 16 vCPUs (AMD EPYC)."]}}